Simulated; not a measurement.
{"stack_from_the_bottom_up": "RuAl(110) | 7 atomic planes of Ta-terminated rock-salt TaN(111) | RuAl(110)", "subject": "The electrical resistance and the adhesion of a thin crystalline layer between two conductors, as at the floor of a via in a chip's wiring.", "series": ["Conductors on both sides of 7 atomic planes of Ta-terminated rock-salt TaN(111) (what changes is the conductor, and with it the match of the lattices)", "Films of Ta-terminated rock-salt TaN(111) between two crystals of RuAl(110) (what changes is the film's thickness)", "Liners between two crystals of RuAl(110) (what changes is the liner, which is one sheet, a film of about 1 nm, or a few such films)"], "method": {"structure": "Plane-wave PAW r²SCAN in our DFT code, at 0 K, with a smooth cutoff centred on 510 eV and no spin–orbit coupling. The slab has 244 atoms and 101 Å², with vacuum beyond it and a dipole correction. Its crystals share one plane lattice, at which each bulk was relaxed along the normal. Each lead's outer planes keep that bulk's spacing, and the upper ones move as one block. The rest was relaxed with 8 k-points in the plane and 0.2 eV of Gaussian smearing, without spin.", "search": "The learned potentials PET-MAD-XS and PET-MAD proposed forms, in 450 relaxations and short anneals. Those varied each crystal's translation and twin, and the number of each lead's atoms at its face (by whole formula units), which come from or go to its bulk. 2 of 2 independent searches ended within 0.01 J/m² of PET-MAD's lowest. r²SCAN relaxed 5 forms, and the lowest that kept both leads' crystals whole is given. The faces, their terminations and orientation, and the repeat were chosen, and not searched. The interfaces were kept sharp, so mixing and reaction weren't tried. A separate search, which let N move, follows the structure.", "resistance": "Landauer transmission at zero bias between two semi-infinite perfect crystals, from plane-wave PAW DFT in our DFT code, in r²SCAN, PBEsol and LAK (the meta-GGA of Lebeda, Aschebrock and Kümmel), all on one structure. The junction's potential comes from a slab of 404 atoms, with about 15 Å or more of each crystal, k-points that span 38 Å or more, a Gaussian smearing of 0.1 eV and no search for lower electronic states. Each crystal's potential comes from a bulk run of its own. The plane waves fade out smoothly around 510 eV in r²SCAN, 480 eV in PBEsol and 570 eV in LAK. The conductance per area, G, is averaged over the electrons' energies at 300 K, with the atoms at rest, and is summed over 50 inequivalent k-points in r²SCAN, on a fixed mesh of 16×6. With G₁ and G₂ the perfect crystals' ballistic conductances, the specific resistance is 1/G − (1/G₁ + 1/G₂)/2, a formula that takes the arriving electrons' directions to be randomised. 1 fΩ m² is 10⁻¹⁵ Ω m².", "adhesion": "The work of adhesion parts two materials. A bare lead is left with a perfect, pure face, for which any atoms come from or go to its bulk, and a film stays on its other side. The stack has the same layers from both ends, so only its upper side was parted. Each half keeps the stack's plane lattice, and was shaken and relaxed by r²SCAN, with no search for reconstructions. The energies are single points with 20 k-points and 0.15 eV of smearing, extrapolated to none, each with a search for lower electronic states, which tries other magnetic orders in r²SCAN only. PBEsol and RPBE use r²SCAN's structures, scaled evenly to their own mean volume of the two leads."}, "checks_and_errors": {"resistance": "This method missed its lab check. On sharp joins of 27 pairs of elemental metals, the main method differed from the resistances measured in cold, mostly sputtered multilayers by a factor of 1.8 on average, with 16 too high, and several off by over threefold. A magnet counted by a quarter of the sum of its two spins' resistances. Without the 4 pairs that mix most in those samples the mean factor was 1.6. Where two pairs' measurements differ by over 75%, it ordered them rightly 83% of the time. Through a layer of h-BN it was many orders of magnitude under the one measurement, whose transferred sheet may not have been in clean contact. We found no usable measurement for a conducting liner, a residue or a compound's join. As a second code, SIESTA with TBtrans repeated 88 of our smaller junctions in PBEsol, on the same structures and by the same formula. Of those, 53 had a liner or residue, and 81 were drawn at random. It gave no result on 2 more. It hadn't finished 2 more. Our DFT code's whole resistance differed from SIESTA's by a median 1.9%, and by at most 17%.", "adhesion": "Works of adhesion missed our lab check, on 12 similar pairs, nearly all with Cu. Clean cells at 0 K differed from the measurements, most of which were made hot, by 99% of their size on average (10 too high).", "our_tests_of_these_stacks": "In 12 stacks, longer leads with refined k-points moved the resistance by under 4%, but by 9% through graphene. In eight, denser k-points moved the work by under 1%. Relaxing 4 Å more of each lead moved the work by up to 3%, and the resistance by up to 4% in six joins and by 5, 9 and 21% through three crystalline films. In 11 such stacks drawn at random, a search of twice the effort from another seed found a form over 0.01 J/m² lower once, by 0.08 J/m². The match matters more: Mo(001) | TiN(001) | Mo(001) had about three times the resistance and twice the adhesion with Mo[100] along TiN[110], atom for atom, as with their cube axes aligned, at 8:9 cells. ", "limits": "The film has no vacancies or grain boundaries, and its atoms are at rest, so it lacks a real film's own resistivity, and its resistance needn't rise with its thickness. A real liner is often amorphous, off its formula or oxidised. A small repeat has no widely spaced misfit dislocations, and fixes the crystals' orientation and strain. The given work keeps TaN's Ta face ideal, both in the stack and bare, though the bare face is only a local minimum. "}, "layers_in_r²SCAN": {"lower RuAl": {"crystal": "CsCl type", "surface_cells": 8, "principal_strains_in_the_plane_percent": [1.4, -1.4], "strain_along_the_normal_percent": -0.1}, "TaN": {"crystal": "rock salt", "surface_cells": 12, "principal_strains_in_the_plane_percent": [3.0, -2.7], "height_from_its_lowest_atom_to_its_highest_A": 7.69, "mean_and_largest_distance_of_an_atom_from_its_crystal's_site_A": [0.25, 0.42], "least_angle_between_its_closest_rows_of_metal_atoms_and_those_of_the_crystal_below_deg": 7}, "upper RuAl": {"crystal": "CsCl type", "surface_cells": 8, "principal_strains_in_the_plane_percent": [1.4, -1.4], "strain_along_the_normal_percent": -0.1, "least_angle_between_its_closest_rows_of_metal_atoms_and_those_of_the_crystal_below_deg": 7}, "atoms_added_to_the_lower_and_the_upper_lead's_perfect_face": [0, 0]}, "resistance": {"by_method": {"r²SCAN": {"specific_resistance_fOhm_m2": 3.69, "conductance_per_fOhm_m2": 0.2258, "perfect_crystal's_ballistic_conductance_per_fOhm_m2": 1.35, "percent_of_channels_reflected": 83.3, "change_in_the_resistance_on_every_other_k_point_percent": 0.3}, "PBEsol": {"specific_resistance_fOhm_m2": 3.47, "conductance_per_fOhm_m2": 0.2379, "perfect_crystal's_ballistic_conductance_per_fOhm_m2": 1.36, "percent_of_channels_reflected": 82.5, "change_in_the_resistance_on_every_other_k_point_percent": -0.2}, "LAK": {"specific_resistance_fOhm_m2": 3.93, "conductance_per_fOhm_m2": 0.2142, "perfect_crystal's_ballistic_conductance_per_fOhm_m2": 1.36, "percent_of_channels_reflected": 84.2, "change_in_the_resistance_on_every_other_k_point_percent": 0.2}}, "range_across_methods_as_percent_of_their_mean": 12.5, "what_it_adds_to_a_via_of_10_by_10_nm_in_r²SCAN_ohm": 36.9}, "adhesion": {"TaN | upper RuAl": {"work_of_adhesion_J_m2": {"r²SCAN": 5.2, "PBEsol": 5.31, "RPBE": 4.45}, "work_functions_of_the_parted_faces_in_r²SCAN_eV": {"lower half": 4.78, "upper half": 4.81}}}, "with_copper_for_comparison": {"Cu(111) | 7 atomic planes of Ta-terminated rock-salt TaN(111) | Cu(111)": {"specific_resistance_fOhm_m2": {"r²SCAN": 2.15, "PBEsol": 2.08, "LAK": 2.22}, "least_work_of_adhesion_J_m2": {"r²SCAN": 4.02, "PBEsol": 4.27, "RPBE": 3.26}, "notes": ["These values are for the TaN's ideal Ta face. The lowest form that we found with N moved out from beneath such a face (2 N at the lower face and 2 N at the upper face, where each plane has 9 sites) is 0.63 J/m² lower in r²SCAN (8% of the two interfaces' summed works). Its resistance in fΩ m² is 3.26 in r²SCAN, 3.02 in PBEsol and 3.39 in LAK. Parting that form where it has such N takes 3.08 and 3.06 J/m² in r²SCAN, counted to bare TaN that keeps the moved N, and not to the ideal bare face, which mostly lies higher. That form also has the other twin and another number of atoms at a conductor's face."]}}, "bonds_and_charges_in_r²SCAN": {"lower RuAl | TaN": {"spacing_of_the_two_first_layers_A": 2.28, "their_ranges_of_heights_A": [0.38, 0.08], "pairs_of_the_two_materials": {"Al-N": {"shortest_A": 3.64}, "Al-Ta": {"shortest_A": 2.74, "within_3.19_A": {"per_nm2": 13.9, "mean_A": 2.91}}, "Ru-N": {"shortest_A": 3.41}, "Ru-Ta": {"shortest_A": 2.47, "within_3.48_A": {"per_nm2": 21.9, "mean_A": 2.83}}}, "atoms_at_the_interface": {"lower RuAl": {"Al": {"atoms": 8, "mean_bader_charge_e": 1.91, "mean_hirshfeld_moment_muB": 0.0}, "Ru": {"atoms": 8, "mean_bader_charge_e": -2.03, "mean_hirshfeld_moment_muB": 0.0}}, "TaN": {"Ta": {"atoms": 12, "mean_bader_charge_e": 1.22, "mean_hirshfeld_moment_muB": 0.0}}}}, "TaN | upper RuAl": {"spacing_of_the_two_first_layers_A": 2.28, "their_ranges_of_heights_A": [0.09, 0.38], "pairs_of_the_two_materials": {"N-Al": {"shortest_A": 3.64}, "N-Ru": {"shortest_A": 3.41}, "Ta-Al": {"shortest_A": 2.74, "within_3.19_A": {"per_nm2": 13.9, "mean_A": 2.91}}, "Ta-Ru": {"shortest_A": 2.46, "within_3.48_A": {"per_nm2": 21.9, "mean_A": 2.83}}}, "atoms_at_the_interface": {"TaN": {"Ta": {"atoms": 12, "mean_bader_charge_e": 1.22, "mean_hirshfeld_moment_muB": 0.0}}, "upper RuAl": {"Ru": {"atoms": 8, "mean_bader_charge_e": -2.03, "mean_hirshfeld_moment_muB": 0.0}, "Al": {"atoms": 8, "mean_bader_charge_e": 1.91, "mean_hirshfeld_moment_muB": 0.0}}}}, "the leads' deeper relaxed planes": {"lower RuAl": {"Al": {"atoms": 16, "mean_bader_charge_e": 2.09, "mean_hirshfeld_moment_muB": 0.0}, "Ru": {"atoms": 16, "mean_bader_charge_e": -2.28, "mean_hirshfeld_moment_muB": 0.04}}, "upper RuAl": {"Ru": {"atoms": 16, "mean_bader_charge_e": -2.28, "mean_hirshfeld_moment_muB": 0.04}, "Al": {"atoms": 16, "mean_bader_charge_e": 2.09, "mean_hirshfeld_moment_muB": 0.0}}}, "net_bader_charge_e_per_nm2": {"lower RuAl": -3.9, "TaN": 7.7, "upper RuAl": -3.9}}, "notes": ["These values are for the TaN's ideal Ta face. The lowest form that we found with N moved out from beneath such a face (1 N at the upper face, where each plane has 12 sites) is 0.02 J/m² higher in r²SCAN (0.4% of that interface's work).", "r²SCAN found moments of up to 0.3 μB in the stack, 0.3 μB in the lower half and 0.4 μB in the upper half, counting the slab's far faces. The other methods' single points lost them, so those moments may be an artefact of r²SCAN."], "structure": {"about": "The relaxed slab. Its first 32 atoms and its next 32 are perfect crystal, which the lower and the upper lead continue.", "cell_A": [[6.05, 0.0, 0.0], [0.0, 16.6345, 0.0], [0.0, 0.0, 43.0]], "atoms_A": [["Al", 1.512, 10.397, 8.607], ["Al", 1.512, 14.555, 8.607], ["Al", 1.512, 2.079, 8.607], ["Al", 1.512, 6.238, 8.607], ["Al", 4.537, 10.397, 8.607], ["Al", 4.537, 14.555, 8.607], ["Al", 4.537, 2.079, 8.607], ["Al", 4.537, 6.238, 8.607], ["Ru", 0.0, 8.317, 8.607], ["Ru", 0.0, 12.476, 8.607], ["Ru", 0.0, 0.0, 8.607], ["Ru", 0.0, 4.159, 8.607], ["Ru", 3.025, 8.317, 8.607], ["Ru", 3.025, 12.476, 8.607], ["Ru", 3.025, 0.0, 8.607], ["Ru", 3.025, 4.159, 8.607], ["Al", 1.512, 8.317, 6.5], ["Al", 1.512, 12.476, 6.5], ["Al", 1.512, 0.0, 6.5], ["Al", 1.512, 4.159, 6.5], ["Al", 4.537, 8.317, 6.5], ["Al", 4.537, 12.476, 6.5], ["Al", 4.537, 0.0, 6.5], ["Al", 4.537, 4.159, 6.5], ["Ru", 0.0, 6.238, 6.5], ["Ru", 0.0, 10.397, 6.5], ["Ru", 0.0, 14.555, 6.5], ["Ru", 0.0, 2.079, 6.5], ["Ru", 3.025, 6.238, 6.5], ["Ru", 3.025, 10.397, 6.5], ["Ru", 3.025, 14.555, 6.5], ["Ru", 3.025, 2.079, 6.5], ["Ru", 4.539, 6.758, 33.502], ["Ru", 4.539, 2.599, 33.502], ["Ru", 4.539, 15.075, 33.502], ["Ru", 4.539, 10.917, 33.502], ["Ru", 1.514, 6.758, 33.502], ["Ru", 1.514, 2.599, 33.502], ["Ru", 1.514, 15.075, 33.502], ["Ru", 1.514, 10.917, 33.502], ["Al", 3.026, 4.679, 33.502], ["Al", 3.026, 0.52, 33.502], ["Al", 3.026, 12.996, 33.502], ["Al", 3.026, 8.837, 33.502], ["Al", 0.001, 4.679, 33.502], ["Al", 0.001, 0.52, 33.502], ["Al", 0.001, 12.996, 33.502], ["Al", 0.001, 8.837, 33.502], ["Ru", 4.539, 4.679, 35.609], ["Ru", 4.539, 0.52, 35.609], ["Ru", 4.539, 12.996, 35.609], ["Ru", 4.539, 8.837, 35.609], ["Ru", 1.514, 4.679, 35.609], ["Ru", 1.514, 0.52, 35.609], ["Ru", 1.514, 12.996, 35.609], ["Ru", 1.514, 8.837, 35.609], ["Al", 3.026, 2.599, 35.609], ["Al", 3.026, 15.075, 35.609], ["Al", 3.026, 10.917, 35.609], ["Al", 3.026, 6.758, 35.609], ["Al", 0.001, 2.599, 35.609], ["Al", 0.001, 15.075, 35.609], ["Al", 0.001, 10.917, 35.609], ["Al", 0.001, 6.758, 35.609], ["Al", 1.287, 16.559, 14.85], ["Al", 1.694, 4.174, 14.808], ["Al", 1.738, 8.289, 14.798], ["Al", 1.32, 12.518, 14.809], ["Al", 4.312, 16.559, 14.85], ["Al", 4.719, 4.174, 14.807], ["Al", 4.762, 8.289, 14.798], ["Al", 4.345, 12.518, 14.809], ["Ru", 5.754, 14.541, 15.096], ["Ru", 5.975, 2.05, 15.181], ["Ru", 0.366, 6.239, 15.092], ["Ru", 0.016, 10.4, 15.14], ["Ru", 2.729, 14.541, 15.096], ["Ru", 2.95, 2.05, 15.181], ["Ru", 3.391, 6.239, 15.092], ["Ru", 3.041, 10.4, 15.14], ["Al", 1.405, 14.558, 12.806], ["Al", 1.489, 2.071, 12.861], ["Al", 1.624, 6.238, 12.772], ["Al", 1.518, 10.396, 12.843], ["Al", 4.43, 14.558, 12.806], ["Al", 4.514, 2.071, 12.861], ["Al", 4.649, 6.238, 12.772], ["Al", 4.543, 10.396, 12.843], ["Ru", 5.965, 12.482, 12.812], ["Ru", 5.951, -0.002, 12.839], ["Ru", 0.077, 4.166, 12.816], ["Ru", 0.098, 8.304, 12.809], ["Ru", 2.94, 12.482, 12.812], ["Ru", 2.926, -0.002, 12.839], ["Ru", 3.102, 4.166, 12.816], ["Ru", 3.123, 8.304, 12.81], ["Al", 1.481, 12.476, 10.695], ["Al", 1.475, 0.007, 10.707], ["Al", 1.542, 4.155, 10.692], ["Al", 1.549, 8.322, 10.692], ["Al", 4.506, 12.476, 10.695], ["Al", 4.5, 0.006, 10.707], ["Al", 4.567, 4.155, 10.692], ["Al", 4.574, 8.322, 10.692], ["Ru", 0.004, 10.396, 10.717], ["Ru", 6.004, 14.56, 10.7], ["Ru", -0.006, 2.082, 10.726], ["Ru", 0.046, 6.239, 10.687], ["Ru", 3.029, 10.396, 10.717], ["Ru", 2.979, 14.56, 10.7], ["Ru", 3.019, 2.082, 10.727], ["Ru", 3.071, 6.239, 10.687], ["Ta", 2.46, 0.666, 17.225], ["Ta", 5.485, 0.666, 17.225], ["Ta", 1.011, 14.514, 17.292], ["Ta", 4.036, 14.514, 17.292], ["Ta", 5.467, 11.882, 17.228], ["Ta", 2.442, 11.882, 17.228], ["Ta", 3.777, 9.094, 17.253], ["Ta", 0.753, 9.094, 17.254], ["Ta", 2.138, 6.378, 17.21], ["Ta", 5.163, 6.379, 17.21], ["Ta", 0.729, 3.484, 17.291], ["Ta", 3.754, 3.484, 17.29], ["N", 2.494, 15.536, 18.528], ["N", 5.52, 15.536, 18.528], ["N", 0.891, 12.584, 18.632], ["N", 3.916, 12.581, 18.632], ["N", 5.342, 10.089, 18.459], ["N", 2.317, 10.088, 18.458], ["N", 3.68, 7.145, 18.598], ["N", 0.655, 7.146, 18.598], ["N", 2.225, 4.602, 18.385], ["N", 5.25, 4.602, 18.382], ["N", 0.93, 1.417, 18.562], ["N", 3.955, 1.416, 18.563], ["Ta", 0.94, 16.25, 19.923], ["Ta", 3.965, 16.25, 19.922], ["Ta", 5.425, 13.672, 19.715], ["Ta", 2.402, 13.672, 19.715], ["Ta", 3.9, 10.693, 19.934], ["Ta", 0.876, 10.692, 19.935], ["Ta", 2.198, 8.239, 19.731], ["Ta", 5.221, 8.24, 19.731], ["Ta", 0.684, 5.197, 19.853], ["Ta", 3.712, 5.197, 19.853], ["Ta", 5.45, 2.624, 19.559], ["Ta", 2.426, 2.624, 19.558], ["N", 0.919, 14.242, 21.173], ["N", 3.944, 14.241, 21.174], ["N", 5.417, 11.844, 21.054], ["N", 2.392, 11.846, 21.053], ["N", 3.7, 8.723, 21.213], ["N", 0.675, 8.728, 21.211], ["N", 2.189, 6.352, 20.898], ["N", 5.214, 6.354, 20.897], ["N", 0.878, 3.226, 21.053], ["N", 3.903, 3.225, 21.054], ["N", 5.455, 0.827, 20.94], ["N", 2.43, 0.826, 20.941], ["Ta", 5.478, 15.455, 22.184], ["Ta", 2.453, 15.455, 22.183], ["Ta", 3.937, 12.446, 22.548], ["Ta", 0.912, 12.446, 22.549], ["Ta", 2.2, 9.877, 22.26], ["Ta", 5.221, 9.877, 22.26], ["Ta", 0.688, 6.838, 22.378], ["Ta", 3.714, 6.837, 22.378], ["Ta", 5.41, 4.38, 22.172], ["Ta", 2.386, 4.38, 22.171], ["Ta", 3.911, 1.406, 22.397], ["Ta", 0.886, 1.406, 22.397], ["N", 5.466, 13.651, 23.549], ["N", 2.441, 13.651, 23.549], ["N", 3.737, 10.47, 23.731], ["N", 0.712, 10.471, 23.727], ["N", 2.169, 7.929, 23.512], ["N", 5.194, 7.929, 23.512], ["N", 0.802, 4.99, 23.646], ["N", 3.827, 4.989, 23.647], ["N", 5.425, 2.499, 23.477], ["N", 2.4, 2.498, 23.478], ["N", 4.007, 16.17, 23.578], ["N", 0.982, 16.17, 23.578], ["Ta", 3.97, 14.407, 24.882], ["Ta", 0.945, 14.407, 24.882], ["Ta", 2.242, 11.591, 24.82], ["Ta", 5.267, 11.591, 24.819], ["Ta", 0.625, 8.697, 24.902], ["Ta", 3.65, 8.695, 24.902], ["Ta", 5.288, 5.983, 24.853], ["Ta", 2.263, 5.983, 24.853], ["Ta", 3.952, 3.197, 24.88], ["Ta", 0.927, 3.197, 24.88], ["Ta", 2.523, 0.562, 24.811], ["Ta", 5.548, 0.562, 24.811], ["Ru", 4.464, 13.026, 26.929], ["Ru", 4.904, 8.836, 27.018], ["Ru", 4.555, 4.675, 26.968], ["Ru", 4.243, 0.534, 27.009], ["Ru", 1.439, 13.026, 26.929], ["Ru", 1.88, 8.837, 27.018], ["Ru", 1.53, 4.675, 26.968], ["Ru", 1.218, 0.534, 27.009], ["Al", 3.207, 10.902, 27.303], ["Al", 3.251, 6.785, 27.309], ["Al", 2.834, 2.557, 27.299], ["Al", 2.801, 15.151, 27.258], ["Al", 0.182, 10.902, 27.302], ["Al", 0.226, 6.785, 27.309], ["Al", 5.859, 2.557, 27.299], ["Al", 5.826, 15.151, 27.258], ["Ru", 4.616, 10.91, 29.294], ["Ru", 4.636, 6.771, 29.298], ["Ru", 4.454, 2.593, 29.295], ["Ru", 4.44, 15.078, 29.27], ["Ru", 1.591, 10.91, 29.294], ["Ru", 1.611, 6.771, 29.298], ["Ru", 1.429, 2.593, 29.295], ["Ru", 1.415, 15.078, 29.27], ["Al", 3.138, 8.838, 29.337], ["Al", 3.032, 4.678, 29.266], ["Al", 2.919, 0.518, 29.302], ["Al", 3.003, 13.005, 29.247], ["Al", 0.113, 8.838, 29.337], ["Al", 0.007, 4.678, 29.266], ["Al", 5.944, 0.518, 29.302], ["Al", 6.028, 13.005, 29.247], ["Ru", 4.584, 8.836, 31.422], ["Ru", 4.543, 4.68, 31.391], ["Ru", 4.493, 0.516, 31.408], ["Ru", 4.533, 12.994, 31.383], ["Ru", 1.559, 8.836, 31.422], ["Ru", 1.518, 4.68, 31.391], ["Ru", 1.468, 0.516, 31.408], ["Ru", 1.508, 12.994, 31.383], ["Al", 3.062, 6.754, 31.417], ["Al", 2.995, 2.6, 31.413], ["Al", 2.989, 15.071, 31.401], ["Al", 3.055, 10.921, 31.417], ["Al", 0.037, 6.754, 31.417], ["Al", 6.02, 2.6, 31.413], ["Al", 6.014, 15.071, 31.401], ["Al", 0.03, 10.921, 31.417]]}, "forms_with_N_moved_into_an_interface": {"method": "A separate search moved N from the plane just beneath either Ta face into the interface, and left vacancies. An N counts as moved if it ends beyond the outer Ta plane's mean height. In 315 relaxations, the learned potentials PET-MAD-XS and PET-MAD varied how many moved, their places and the crystals' translation. r²SCAN relaxed their lowest form for 2 counts of moved N. The share between the two faces is the potentials' choice, and an energy covers both. N wasn't taken from deeper planes or dissolved in a neighbour, so a lower form may well exist, and no barrier was calculated. The single points, transmissions and partings are made as for the given form, and the last two only where this one is lower.", "r²SCAN_energy_over_the_lowest_ideal_form_on_the_relaxations'_k_points_J_m2": {"0 N at the lower face and 1 at the upper": 0.02, "1 N at the lower face and 1 at the upper": 0.17}, "the_lowest": {"form": "At TaN | upper RuAl, 1 N, for a plane's 12, lies 1.0 Å beyond the mean height of the TaN's outer Ta plane, and 1.9 Å from the nearest atom (Al) of the other material.", "single_point_energy_over_the_given_form_J_m2": {"r²SCAN": 0.02, "PBEsol": 0.02, "RPBE": 0.01}, "notes": ["r²SCAN gives this form or the given one moments, in separate searches, so part of their difference may be one of magnetic state."]}}, "run_times": ["r²SCAN relaxation of a bulk crystal, in our DFT code (2 atoms): 8 s on 16 vCPUs (AMD EPYC).", "r²SCAN relaxation of a bulk crystal, in our DFT code (2 atoms): 6 s on 8 vCPUs (AMD EPYC).", "r²SCAN relaxation of the bulk crystals on their common plane lattice, in our DFT code (2 atoms): 88 s on 16 vCPUs (AMD EPYC).", "search for the stack's forms with the learned potentials PET-MAD-XS and PET-MAD, 2 runs (244 atoms): 1,398 to 1,566 s each on 16 vCPUs (AMD EPYC, Intel Xeon).", "r²SCAN relaxation of the stack, in our DFT code, 5 runs (244 atoms): 70 to 91 s each on one H200.", "r²SCAN single point, in our DFT code, 3 runs (80 to 244 atoms): 85 to 299 s each on one H200.", "r²SCAN relaxation of one of the parted halves, in our DFT code, 2 runs (80 to 164 atoms): 12 to 33 s each on one H200.", "PBEsol relaxation of a bulk crystal, in our DFT code (2 atoms): 12 s on 16 vCPUs (AMD EPYC).", "PBEsol single point, in our DFT code, 3 runs (80 to 244 atoms): 18 to 63 s each on one H200.", "RPBE relaxation of a bulk crystal, in our DFT code (2 atoms): 10 s on 16 vCPUs (AMD EPYC).", "RPBE single point, in our DFT code, 3 runs (80 to 244 atoms): 16 to 62 s each on one H200.", "r²SCAN transmission in our DFT code (404 atoms): 215 s on one H200.", "PBEsol transmission in our DFT code (404 atoms): 197 s on one H200.", "LAK transmission in our DFT code (404 atoms): 254 s on one H200.", "search for forms with N moved into an interface with the learned potentials PET-MAD-XS and PET-MAD (244 atoms): 910 s on 16 vCPUs (Intel Xeon).", "r²SCAN relaxation of the stack, in our DFT code, 2 runs (244 atoms): 75 to 92 s each on one H100.", "r²SCAN single point, in our DFT code (244 atoms): 352 s on one H100.", "PBEsol single point, in our DFT code (244 atoms): 70 s on one H100.", "RPBE single point, in our DFT code (244 atoms): 77 s on one H100."]}